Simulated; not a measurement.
{"molecule": "IrCp(CNMe)", "what": "How (cyclopentadienyl)(methyl isocyanide)iridium ionises, takes up an electron and breaks into ions, in the gas", "formula": "C7H8IrN", "ligands": {"Cp": "cyclopentadienyl", "CNMe": "methyl isocyanide"}, "about": "Each species is calculated as one molecule in vacuum, in its lowest form found. Molecules are chosen to fill series, and some have never been made.", "series": ["The ions of MCp(CNMe), in the gas", "The ions of IrCpL (L neutral), in the gas", "Ions by the loss of Cp from MCp(CNMe), in the gas", "Ions by the loss of Cp from IrCpL (L neutral), in the gas", "Ions by the loss of CNMe from MCp(CNMe), in the gas", "Ions by the loss of L from IrCpL (L neutral), in the gas"], "method": {"program": "PySCF 2.15.1, with density fitting. Our own code converges most of its orbitals, by direct minimisation, moves the atoms, and does some of its sums in a faster order.", "structures": "Relaxed in ωB97X-D3(BJ) and def2-TZVP (def2-SVP on C and H past 12 atoms), with core potentials beyond Kr, and with diffuse s and p functions for an anion. Differences of its forces gave the harmonic vibrations. Hirshfeld's charges and spins rest on spherical, spin-restricted Hartree–Fock atoms in their ground configurations, with fractional fillings.", "search": "A neutral's shapes, conformers and spins were searched with the learned potential OrbMol-v2, and then with DFT. Each ion was relaxed in its likely spins, first in def2-SVP, from the neutral's structure, from forms that the potential proposed and, with up to 8 atoms, from stretched and bent ones. It's the lowest form that any start reached, even if its bonds changed. Other isomers weren't searched for, and may lie lower.", "energies": "Differences of single points on those structures, with all electrons and scalar relativity (X2C), in x2c-TZVPPall with diffuse s, p and d functions (on H, x2c-TZVPall with a diffuse s). Each electronic state is the lowest found in ωB97X-D3(BJ), and the other methods start from it. Open shells are unrestricted, and so is a singlet where that was found to lower it. The main method is ωB97M-V, whose VV10 term is added after convergence, and B2GP-PLYP is a double hybrid. Each species has the spin that is lowest in ωB97M-V, unless all three other functionals put another lower. PBE0, and r²SCAN more so, tend to spread a hole or an extra electron too widely, which makes such ions too stable. An anion counts only if it holds its electron, in ωB97M-V and at its own structure, since the energy of one that doesn't depends on the basis.", "shared_terms": "Every method's value includes the same spin–orbit shift, from two-component X2C with Boettger's screening, in a split-valence basis, with 30% exact and 70% non-collinear Slater exchange, whose spin part is scaled where a transition metal's spin would otherwise change. In tests that scaling itself lowered a state by up to 0.14 eV (2% of an ionisation energy), and which states had it isn't recorded. The shift can also miss much of a degenerate level's lowering, which matters most in small radicals of heavy metals. Adiabatic values and thresholds are for 0 K, with the same unscaled zero-point energies. Vertical ones have none. An affinity is positive where the anion lies below the neutral.", "neutrals_whose_search_was_refined_in_PBE0-D3(BJ)_in_dft": ["IrCp(CNMe)", "Cp", "IrCp", "CNMe"]}, "checks_against_measurements": ["On 24 measured vertical ionisation energies of transition metals' compounds (d⁰ and d¹⁰ halides and oxides, metallocenes and two carbonyls), ωB97M-V is off by a mean of 0.22 eV (2.3%), which passes the limit of 5% that was set beforehand, as do its trends. It had no case like this one, so this counts as unchecked.", "On 23 measured adiabatic ionisation energies of transition metals' compounds (small oxides, carbonyls, Cp compounds and three monofluorides), ωB97M-V is off by a mean of 0.22 eV (2.9%), which passes the limit of 5% that was set beforehand, as do its trends. It had no case like this one, so this counts as unchecked.", "On 36 measured adiabatic electron affinities of transition metals' compounds (mostly oxides and carbonyls, with only two halides), ωB97M-V is off by a mean of 0.20 eV (9.8%), which passes the limit of 12% that was set beforehand, as do its trends. It had no case like this one, so this counts as unchecked.", "On 14 measured vertical detachment energies (two thirds of them of metal halides' closed-shell anions), ωB97M-V is off by a mean of 0.13 eV (2.7%), but that is too few to judge. It gave no value for 1 more. Its mean signed error is -2.0%, and its largest is 0.22 eV. Its differences between related molecules are 17% off, and 5 of the 5 that are clearly not zero have the right sign. The other methods' mean errors are PBE0-D3(BJ) 11.1% on 14, r²SCAN-D4 15.0% on 14, B2GP-PLYP-D3(BJ) 5.4% on 14, CCSD(T) 1.2% on 14.", "On 16 measured thresholds of dissociative ionisation (of halomethanes, three hydrides and three carbonyls), ωB97M-V is off by a mean of 0.25 eV (2.1%), which passes the limit of 3% that was set beforehand, as do its trends. It had no case like this one, so this counts as unchecked.", "Vertical affinities and the other thresholds have no check of their own."], "check_of_the_search": "120 of these molecules, of up to 25 atoms, were drawn at random and calculated again from other starts, with twice the search. Of 63 main-group ones, 59 kept their ionisation energies and adiabatic affinity within 0.05 eV (about 0.5% of an ionisation energy), and in 1 a value changed by over 0.2 eV or only one search found the ion. Of 57 with a transition metal, 54 kept their ionisation energies and adiabatic affinity within 0.05 eV (about 0.5% of an ionisation energy), and in none a value changed by over 0.2 eV or only one search found the ion.", "check_in_a_second_code": "Psi4 1.11 repeated ωB97M-V's single points for 56 small molecules drawn at random, from its own first guess and with no search for the electronic state. Of 99 adiabatic ionisation energies and affinities, 88 agree within 0.02 eV (about 0.2% of an ionisation energy, or 1% of an affinity), and 9 differ by over 0.1 eV. In 8 of those Psi4's total energies are the higher, as they would be if it stopped in a higher state. The median difference is 0.3 meV. ", "doubts": ["Some of these results are doubtful; see the notes after them."], "ionisation": {"vertical_ionisation_energy": {"eV": {"ωB97M-V": 6.15, "PBE0-D3(BJ)": 6.19, "r²SCAN-D4": 6.29, "B2GP-PLYP-D3(BJ)": 6.15}, "agreement": "They agree on its sign, and span 0.14 eV (2% of ωB97M-V's).", "of_which_eV": {"spin–orbit": -0.09}}, "adiabatic_ionisation_energy": {"eV": {"ωB97M-V": 5.96, "PBE0-D3(BJ)": 6.02, "r²SCAN-D4": 6.16, "B2GP-PLYP-D3(BJ)": 5.97}, "agreement": "They agree on its sign, and span 0.20 eV (3% of ωB97M-V's).", "of_which_eV": {"zero-point": 0.03, "spin–orbit": -0.02}}, "the_ion's_relaxation_from_the_neutral's_structure_in_ωB97M-V_eV": -0.3, "the_orbital_that_is_emptied_in_ωB97M-V": {"percent_on": {"Ir 5d": 34, "C 2p": 32, "Ir 6s": 25, "beyond the free atoms' filled and partly filled shells": 5}, "rms_radius_Å": 1.9, "without_that_electron_it_is_a": "doublet"}}, "attachment": {"vertical_electron_affinity": {"eV": {"ωB97M-V": 0.52, "PBE0-D3(BJ)": 0.55, "r²SCAN-D4": 0.58, "B2GP-PLYP-D3(BJ)": 0.82}, "agreement": "They agree on its sign, and span 0.30 eV (58% of ωB97M-V's).", "of_which_eV": {"spin–orbit": 0.01}}, "adiabatic_electron_affinity": {"eV": {"ωB97M-V": 1.28, "PBE0-D3(BJ)": 1.34, "r²SCAN-D4": 1.46, "B2GP-PLYP-D3(BJ)": 1.58}, "agreement": "They agree on its sign, and span 0.30 eV (23% of ωB97M-V's).", "of_which_eV": {"zero-point": 0.05, "spin–orbit": -0.04}}, "anion's_vertical_detachment_energy": {"eV": {"ωB97M-V": 1.63, "PBE0-D3(BJ)": 1.63, "r²SCAN-D4": 1.67, "B2GP-PLYP-D3(BJ)": 1.83}, "agreement": "They agree on its sign, and span 0.20 eV (12% of ωB97M-V's).", "of_which_eV": {"spin–orbit": -0.09}}, "the_ion's_relaxation_from_the_neutral's_structure_in_ωB97M-V_eV": -0.76, "the_extra_electron's_orbital_in_the_relaxed_anion_in_ωB97M-V": {"percent_on": {"Ir 5d": 40, "C 2p": 30, "Ir 6s": 16, "N 2p": 8, "beyond the free atoms' filled and partly filled shells": 4}, "rms_radius_Å": 2.0, "note": "One of the two states is a broken-symmetry singlet, which can make this orbital too local.", "without_that_electron_it_is_a": "singlet"}}, "breaking": {"a_threshold_is": "The least energy that an electron has to bring, for two parts at rest in their lowest forms. An ion can appear later than that, since no barrier or rate of breaking is calculated, and attachment happens only at the molecule's resonances, which aren't calculated either. A negative threshold means that the step gives out energy. To break a bond into neutrals or an ion pair, an electron usually has to excite the molecule first, which can take several eV more than the energy given. Only the breaks that are listed were calculated, and another, such as one within a ligand or the loss of H2 or HX, may need less.", "breaks": [{"parts": [{"species": "Ir(CNMe)", "name": "(methyl isocyanide)iridium", "spins": {"Ir(CNMe)": "doublet", "Ir(CNMe)⁺": "triplet", "Ir(CNMe)⁻": "singlet"}, "in_ωB97M-V_eV": {"adiabatic ionisation energy": 7.14, "adiabatic electron affinity": 0.53}}, {"species": "Cp", "name": "cyclopentadienyl radical", "spins": {"Cp": "doublet", "Cp⁺": "triplet", "Cp⁻": "singlet"}, "in_ωB97M-V_eV": {"adiabatic ionisation energy": 8.32, "adiabatic electron affinity": 1.78}}], "thresholds": [{"bond dissociation energy at 0 K": "IrCp(CNMe) → Ir(CNMe) + Cp", "eV": {"ωB97M-V": 3.17, "PBE0-D3(BJ)": 3.17, "r²SCAN-D4": 3.17, "B2GP-PLYP-D3(BJ)": 3.22}, "agreement": "They agree on its sign, and span 0.05 eV (2% of ωB97M-V's).", "of_which_eV": {"zero-point": -0.16, "spin–orbit": -0.16}}, {"dissociative ionisation": "e⁻ + IrCp(CNMe) → Ir(CNMe)⁺ + Cp + 2 e⁻", "eV": {"ωB97M-V": 10.31, "PBE0-D3(BJ)": 10.47, "r²SCAN-D4": 10.64, "B2GP-PLYP-D3(BJ)": 10.68}, "agreement": "They agree on its sign, and span 0.37 eV (4% of ωB97M-V's).", "of_which_eV": {"zero-point": -0.14, "spin–orbit": -0.2}, "dissociation_energy_of_IrCp(CNMe)⁺_into_these_in_ωB97M-V_eV": 4.35}, {"dissociative ionisation": "e⁻ + IrCp(CNMe) → Ir(CNMe) + Cp⁺ + 2 e⁻", "eV": {"ωB97M-V": 11.48, "PBE0-D3(BJ)": 11.41, "r²SCAN-D4": 11.36, "B2GP-PLYP-D3(BJ)": 11.4}, "agreement": "They agree on its sign, and span 0.12 eV (1% of ωB97M-V's).", "of_which_eV": {"zero-point": -0.08, "spin–orbit": -0.16}, "dissociation_energy_of_IrCp(CNMe)⁺_into_these_in_ωB97M-V_eV": 5.53}, {"dissociative attachment": "e⁻ + IrCp(CNMe) → Ir(CNMe)⁻ + Cp", "eV": {"ωB97M-V": 2.63, "PBE0-D3(BJ)": 2.35, "r²SCAN-D4": 2.19, "B2GP-PLYP-D3(BJ)": 2.06}, "agreement": "They agree on its sign, and span 0.57 eV (22% of ωB97M-V's).", "of_which_eV": {"zero-point": -0.18, "spin–orbit": 0.17}, "dissociation_energy_of_IrCp(CNMe)⁻_into_these_in_ωB97M-V_eV": 3.92}, {"dissociative attachment": "e⁻ + IrCp(CNMe) → Ir(CNMe) + Cp⁻", "eV": {"ωB97M-V": 1.38, "PBE0-D3(BJ)": 1.44, "r²SCAN-D4": 1.48, "B2GP-PLYP-D3(BJ)": 1.38}, "agreement": "They agree on its sign, and span 0.10 eV (7% of ωB97M-V's).", "of_which_eV": {"zero-point": -0.16, "spin–orbit": -0.16}, "dissociation_energy_of_IrCp(CNMe)⁻_into_these_in_ωB97M-V_eV": 2.67}, {"ion pair": "e⁻ + IrCp(CNMe) → Ir(CNMe)⁺ + Cp⁻ + e⁻", "eV": {"ωB97M-V": 8.52, "PBE0-D3(BJ)": 8.74, "r²SCAN-D4": 8.95, "B2GP-PLYP-D3(BJ)": 8.85}, "agreement": "They agree on its sign, and span 0.43 eV (5% of ωB97M-V's).", "of_which_eV": {"zero-point": -0.14, "spin–orbit": -0.2}}]}, {"parts": [{"species": "IrCp", "name": "(cyclopentadienyl)iridium", "spins": {"IrCp": "triplet", "IrCp⁺": "doublet", "IrCp⁻": "quartet"}, "in_ωB97M-V_eV": {"adiabatic ionisation energy": 6.4, "adiabatic electron affinity": 1.08}}, {"species": "CNMe", "name": "methyl isocyanide", "spins": {"CNMe": "singlet", "CNMe⁺": "doublet", "CNMe⁻": "doublet"}, "in_ωB97M-V_eV": {"adiabatic ionisation energy": 11.43, "adiabatic electron affinity, to CNMe⁻ (as loosely held pieces)": -0.23}, "notes": ["CNMe⁻ has 1 stretched or broken N–C bond (3.40 Å). Without the long bond, its pieces are CN (Hirshfeld charge -0.92) and CH3 (Hirshfeld charge -0.08).", "In the search's def2-SVP, the lowest form with the neutral's bonds is a doublet 0.9 eV higher, which may not be a minimum."]}], "thresholds": [{"bond dissociation energy at 0 K": "IrCp(CNMe) → IrCp + CNMe", "eV": {"ωB97M-V": 2.78, "PBE0-D3(BJ)": 3.1, "r²SCAN-D4": 3.23, "B2GP-PLYP-D3(BJ)": 3.1}, "agreement": "They agree on its sign, and span 0.45 eV (16% of ωB97M-V's).", "of_which_eV": {"zero-point": -0.09, "spin–orbit": -0.06}}, {"dissociative ionisation": "e⁻ + IrCp(CNMe) → IrCp⁺ + CNMe + 2 e⁻", "eV": {"ωB97M-V": 9.18, "PBE0-D3(BJ)": 9.54, "r²SCAN-D4": 9.83, "B2GP-PLYP-D3(BJ)": 9.45}, "agreement": "They agree on its sign, and span 0.65 eV (7% of ωB97M-V's).", "of_which_eV": {"zero-point": -0.08, "spin–orbit": -0.06}, "dissociation_energy_of_IrCp(CNMe)⁺_into_these_in_ωB97M-V_eV": 3.22}, {"dissociative ionisation": "e⁻ + IrCp(CNMe) → IrCp + CNMe⁺ + 2 e⁻", "eV": {"ωB97M-V": 14.22, "PBE0-D3(BJ)": 14.28, "r²SCAN-D4": 14.3, "B2GP-PLYP-D3(BJ)": 14.37}, "agreement": "They agree on its sign, and span 0.15 eV (1% of ωB97M-V's).", "of_which_eV": {"zero-point": -0.09, "spin–orbit": -0.06}, "dissociation_energy_of_IrCp(CNMe)⁺_into_these_in_ωB97M-V_eV": 8.26}, {"dissociative attachment": "e⁻ + IrCp(CNMe) → IrCp⁻ + CNMe", "eV": {"ωB97M-V": 1.7, "PBE0-D3(BJ)": 2.0, "r²SCAN-D4": 2.03, "B2GP-PLYP-D3(BJ)": 1.97}, "agreement": "They agree on its sign, and span 0.33 eV (19% of ωB97M-V's).", "of_which_eV": {"zero-point": -0.11, "spin–orbit": 0.02}, "dissociation_energy_of_IrCp(CNMe)⁻_into_these_in_ωB97M-V_eV": 2.99}, {"dissociative attachment": "e⁻ + IrCp(CNMe) → IrCp + CNMe⁻ (as loosely held pieces)", "eV": {"ωB97M-V": 3.01, "PBE0-D3(BJ)": 3.42, "r²SCAN-D4": 3.33, "B2GP-PLYP-D3(BJ)": 3.27}, "agreement": "They agree on its sign, and span 0.41 eV (14% of ωB97M-V's).", "of_which_eV": {"zero-point": -0.35, "spin–orbit": -0.06}, "dissociation_energy_of_IrCp(CNMe)⁻_into_these_in_ωB97M-V_eV": 4.3}, {"ion pair": "e⁻ + IrCp(CNMe) → IrCp⁺ + CNMe⁻ (as loosely held pieces) + e⁻", "eV": {"ωB97M-V": 9.41, "PBE0-D3(BJ)": 9.86, "r²SCAN-D4": 9.93, "B2GP-PLYP-D3(BJ)": 9.62}, "agreement": "They agree on its sign, and span 0.52 eV (6% of ωB97M-V's).", "of_which_eV": {"zero-point": -0.33, "spin–orbit": -0.06}}]}], "notes": ["In ωB97M-V the lowest dissociative ionisation here is e⁻ + IrCp(CNMe) → IrCp⁺ + CNMe + 2 e⁻, at 9.18 eV. It's the lowest in the other methods too.", "In ωB97M-V the lowest dissociative attachment here is e⁻ + IrCp(CNMe) → Ir(CNMe) + Cp⁻, at 1.38 eV. It's the lowest in the other methods too."]}, "structures": [{"species": "IrCp(CNMe)", "spin": "triplet", "⟨S²⟩_in_ωB97M-V": 2.01, "spins_relaxed": ["singlet", "triplet"], "electronic_energies_of_other_low_spins_over_this_one_eV": {"singlet": {"ωB97M-V": 0.09, "PBE0-D3(BJ)": 0.07, "r²SCAN-D4": 0.1, "B2GP-PLYP-D3(BJ)": -0.11}}, "in_ωB97X-D3(BJ)": {"parts": [{"part": "Ir", "count": 1, "Hirshfeld_charge_e": -0.04, "Hirshfeld_spin": 1.45}, {"part": "Cp", "count": 1, "distances_Å": {"Ir–C": [2.23, 2.247, 2.247, 2.273, 2.273]}, "Hirshfeld_charge_e": -0.05, "Hirshfeld_spin": 0.36}, {"part": "CNMe", "count": 1, "distances_Å": {"Ir–C": 1.908}, "Hirshfeld_charge_e": 0.08, "Hirshfeld_spin": 0.19}], "angles_degrees": {"C–Ir–Cp": [142]}, "zero_point_energy_eV": 3.59, "atoms_Å": "Ir 0.000 0.000 0.000; C 1.978 -0.726 0.729; C 1.930 0.694 0.919; C 1.821 1.310 -0.366; C 1.806 0.274 -1.354; C 1.904 -0.981 -0.680; H 2.100 -1.474 1.512; H 1.981 1.216 1.874; H 1.769 2.381 -0.558; H 1.739 0.416 -2.432; H 1.932 -1.961 -1.156; C -1.605 0.726 -0.734; N -2.558 1.203 -1.218; C -3.727 1.767 -1.782; H -4.090 2.593 -1.152; H -3.512 2.156 -2.789; H -4.516 1.003 -1.857"}}, {"species": "IrCp(CNMe)⁺", "spin": "doublet", "⟨S²⟩_in_ωB97M-V": 0.76, "spins_relaxed": ["doublet", "quartet"], "starts_relaxed": {"by the learned potential": 36, "by DFT": 3}, "in_ωB97X-D3(BJ)": {"parts": [{"part": "Ir", "count": 1, "Hirshfeld_charge_e": 0.3, "Hirshfeld_spin": 0.64}, {"part": "Cp", "count": 1, "distances_Å": {"Ir–C": [2.116, 2.119, 2.224, 2.235, 2.237]}, "Hirshfeld_charge_e": 0.39, "Hirshfeld_spin": 0.26}, {"part": "CNMe", "count": 1, "distances_Å": {"Ir–C": 1.969}, "Hirshfeld_charge_e": 0.31, "Hirshfeld_spin": 0.1}], "angles_degrees": {"C–Ir–Cp": [136]}, "zero_point_energy_eV": 3.623, "atoms_Å": "Ir 0.000 0.000 0.000; C 2.030 -0.650 0.632; C 1.926 0.761 0.846; C 1.577 1.356 -0.404; C 1.548 0.292 -1.413; C 1.882 -0.935 -0.762; H 2.231 -1.391 1.408; H 2.025 1.278 1.801; H 1.427 2.419 -0.593; H 1.374 0.430 -2.480; H 1.943 -1.917 -1.231; C -1.607 0.796 -0.815; N -2.536 1.273 -1.306; C -3.692 1.858 -1.907; H -4.072 2.656 -1.254; H -3.414 2.276 -2.884; H -4.459 1.083 -2.037"}}, {"species": "IrCp(CNMe)⁻", "spin": "doublet", "⟨S²⟩_in_ωB97M-V": 0.76, "spins_relaxed": ["doublet", "quartet"], "starts_relaxed": {"by the learned potential": 32, "by DFT": 4}, "in_ωB97X-D3(BJ)": {"parts": [{"part": "Ir", "count": 1, "Hirshfeld_charge_e": -0.12, "Hirshfeld_spin": 0.7}, {"part": "Cp", "count": 1, "distances_Å": {"Ir–C": [2.248, 2.249, 2.299, 2.304, 2.305]}, "Hirshfeld_charge_e": -0.45, "Hirshfeld_spin": 0.16}, {"part": "CNMe", "count": 1, "distances_Å": {"Ir–C": 1.806}, "Hirshfeld_charge_e": -0.43, "Hirshfeld_spin": 0.14}], "angles_degrees": {"C–Ir–Cp": [156]}, "zero_point_energy_eV": 3.536, "atoms_Å": "Ir 0.000 0.000 0.000; C 2.135 -0.705 0.023; C 1.484 -1.365 1.117; C 1.043 -0.351 2.024; C 1.448 0.927 1.527; C 2.116 0.709 0.277; H 2.597 -1.194 -0.835; H 1.351 -2.439 1.237; H 0.491 -0.526 2.949; H 1.287 1.889 2.014; H 2.563 1.478 -0.353; C -1.033 0.213 -1.466; N -1.771 0.348 -2.460; C -2.238 1.668 -2.847; H -1.848 2.467 -2.187; H -1.933 1.893 -3.886; H -3.343 1.707 -2.820"}}], "notes_on_the_results": {"doubts": ["ωB97M-V lies 0.32 eV outside the other functionals' range for IrCp(CNMe) → IrCp + CNMe, so the main value is unsure. In smaller compounds of transition metals where it did so, CCSD(T) usually lay towards the others.", "The methods disagree on the spin of IrCp(CNMe): the singlet is lower in B2GP-PLYP-D3(BJ), by up to 0.11 eV. The relaxed IrCp(CNMe) is taken as the triplet in every method.", "In ωB97M-V, IrCp(CNMe) at the anion's structure is a mixture of spins (⟨S²⟩ is 0.34, against 0.00 for a pure singlet), and no energy is corrected for that."]}, "run_times": ["ωB97X-D3(BJ) relaxations of a neutral species, with its vibrations, and its single points in four functionals and with spin–orbit coupling, and its ions at that structure, its Hartree–Fock orbitals and its dipole in small fields, in PySCF, 2 runs (11 to 17 atoms): 1,460 to 1,843 s each on 8 vCPUs (AMD EPYC, Intel Xeon).", "search over the ions' shapes, conformers and spins, with the learned potential OrbMol-v2, 5 runs (6 to 17 atoms): 18 to 93 s each on 4 vCPUs (AMD EPYC, Intel Xeon).", "ωB97X-D3(BJ) relaxations of a cation, with its vibrations, and its single points in four functionals and with spin–orbit coupling, in PySCF, 2 runs (11 to 17 atoms): 1,008 to 1,413 s each on 8 vCPUs (AMD EPYC, Intel Xeon).", "ωB97X-D3(BJ) relaxations of an anion, with its vibrations, and its single points in four functionals and with spin–orbit coupling, in PySCF, 2 runs (11 to 17 atoms): 1,280 to 2,220 s each on 8 vCPUs (AMD EPYC).", "search over shapes, conformers and spins, with the learned potential OrbMol-v2 (7 atoms): 34 s on 4 vCPUs (AMD EPYC).", "ωB97X-D3(BJ) relaxations of a neutral species, with its vibrations, and its single points in four functionals and with spin–orbit coupling, and its ions at that structure, its Hartree–Fock orbitals and its dipole in small fields, in PySCF, 3 runs (6 to 10 atoms): 98 to 914 s each on 4 vCPUs (AMD EPYC, Intel Xeon).", "ωB97X-D3(BJ) relaxations of a cation, with its vibrations, and its single points in four functionals and with spin–orbit coupling, in PySCF, 3 runs (6 to 10 atoms): 166 to 651 s each on 4 vCPUs (AMD EPYC).", "ωB97X-D3(BJ) relaxations of an anion, with its vibrations, and its single points in four functionals and with spin–orbit coupling, in PySCF, 3 runs (6 to 10 atoms): 338 to 1,031 s each on 4 vCPUs (AMD EPYC).", "a repeat of two charges' ωB97M-V single points, for the orbital between them, in PySCF (17 atoms): 282 s on 8 vCPUs (AMD EPYC)."]}